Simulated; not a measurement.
{"material": "amorphous Si₆₄N₃₁H₅ at 2.608 g/cm³", "nominal_atomic_percent": {"H": 5.0, "N": 31.0, "Si": 64.0}, "how_its_cells_were_made": "Learned potentials (NEPs) cooled 6 melts of about 106 atoms (starting temperature 3300 to 3700 K) at 7.2 to 32 K/ps, at the stated density. Of several coolings of each, the amorphous one of lowest energy was annealed by the learned potential PET-MAD. The amorphous ones were 6 from NEP89. VASP, in r²SCAN+rVV10 without spin, then relaxed each glass's atoms at 0 K. Springs hindered gas molecules from forming while it was hot. The density is an input. So fast a quench leaves far more dangling bonds than a real film has, and the composition may really crystallise or unmix.", "cells": 6, "density": {"method": "It's an input.", "g_per_cm3": 2.61}, "pressure": {"method": "The static pressure at that density, in r²SCAN+rVV10 by our DFT code.", "known_error": "It was within 1.5 GPa of VASP's in 19 films. It depends on the quench, and isn't a prediction of a deposited film's stress.", "gpa": 0.7}, "thermal_conductivity": {"method": "Calculated by the harmonic theory of Allen and Feldman, in r²SCAN+rVV10 without spin, by our plane-wave PAW DFT code. That relaxed each cell's atoms again at its volume, to 0.003 eV/Å, and found its force constants by perturbation theory, at 500 eV and the k-point (¼, ¼, ¼). They were interpolated to 4×4×4 wavevectors, with the long-ranged forces of the Born charges. Those forces are left out in cells 1, 2, 3, 4 and 6, and the levels there are smeared by 0.05 eV. A mode's diffusivity sums its couplings to the others by the heat flux, and we gave that sum's delta function a Gaussian's standard deviation of 1.3 to 1.4 meV, which is four spacings of the lower half of the modes. The modes have Bose–Einstein statistics, and the structure is frozen at every temperature. Anharmonicity, the long free paths of sound waves, any electrons' heat and a film's interfaces are left out.", "known_error": "It failed its check, and can read far too low. For 17 films of silicon nitride, silicon and carbon at room temperature, it gave a median 0.7 of the measured value, and 0.4 to 1.0 for eight in ten. It told them apart no better than one constant does. Hydrogenated silicon came out at a third of the measured value, and a bulk diamond-like carbon at under a tenth. Three carbon films read 0.8 to 1.5 at room temperature, and 0.4 to 0.9 at 100 K.", "numerical_tests": "In tests on ten networks' cells, more k-points moved the value at 300 K by 1% or less, and the Born charges' forces by up to 3%. Twice the atoms raised silicon's by 11%. VASP's force constants, with our own sum, agreed within about 1% in one cell.", "cautions": ["Some of these results are doubtful; see the notes after them."], "at_300_k_w_per_m_k": 0.861, "its_standard_error_over_the_cells": 0.01, "by_cell_at_300_k_w_per_m_k": {"1": 0.824, "2": 0.908, "3": 0.884, "4": 0.82, "5": 0.873, "6": 0.856}, "thermal_diffusivity_at_300_k_mm2_per_s": 0.455, "by_temperature_w_per_m_k": {"100 K": 0.425, "150 K": 0.61, "200 K": 0.73, "250 K": 0.808, "300 K": 0.861, "400 K": 0.924, "500 K": 0.958, "600 K": 0.978}, "notes_on_the_results": {"cautions": ["In every cell, halving or doubling the Gaussian changes the value at 100 K by 13 to 16%.", "Cell 3: Its response to a field was very uneven, or off by over 10% by the program's estimate, so it was run again without the field."]}}, "minimum_thermal_conductivity": {"method": "Cahill and Pohl's formula, for comparison, with the speeds of sound from Voigt's averages of VASP's r²SCAN+rVV10 elastic constants. For those a learned potential proposed how the ions follow a strain.", "known_error": "For 17 films, the value at 300 K was a median 0.75 of the measured one, and 0.55 to 1.5 for eight in ten. It told them apart no better than one constant does.", "longitudinal_and_transverse_speeds_km_per_s": [8.55, 4.9], "at_300_k_w_per_m_k": 1.3, "at_high_temperature_w_per_m_k": 1.7}, "thermodynamics": {"method": "Our harmonic sums over the same r²SCAN+rVV10 modes of our DFT code, at constant volume.", "known_error": "They weren't checked against measurements. They leave out anharmonicity, expansion, the glass transition and the configurational entropy.", "heat_capacity_j_per_g_k": {"100 K": 0.229, "150 K": 0.393, "200 K": 0.53, "250 K": 0.64, "300 K": 0.726, "400 K": 0.846, "500 K": 0.92, "600 K": 0.968}, "vibrational_entropy_at_300_k_j_per_k_and_mole_of_atoms": 14.1, "zero_point_energy_mev_per_atom": 93.4}, "vibrations": {"method": "Our sums over the same harmonic r²SCAN+rVV10 modes and Allen–Feldman diffusivities of our DFT code, with the cells pooled. A participation ratio is 1 where all atoms share a mode's energy equally.", "known_error": "They weren't checked against measurements. In four cells of various glasses, VASP's wavenumbers agreed within about 5 cm⁻¹ (root mean square). So small a cell describes the lowest band poorly, and overstates a localised mode's participation ratio.", "columns": ["per cent of the modes", "their mean diffusivity in mm²/s", "per cent of the conductivity at 300 K", "their mean participation ratio at Γ", "per cent of the infrared intensity at Γ, by the Born charges of cell 5"], "by_wavenumber_per_cm": {"0 to 100": [2.2, 1.854, 13.5, 0.2, 0.0], "100 to 200": [13.9, 0.666, 30.0, 0.4, 0.7], "200 to 300": [13.7, 0.578, 23.9, 0.47, 0.9], "300 to 400": [15.4, 0.446, 18.5, 0.45, 2.8], "400 to 500": [14.9, 0.253, 8.8, 0.37, 6.1], "500 to 600": [10.4, 0.154, 3.2, 0.25, 5.6], "600 to 700": [5.6, 0.087, 0.8, 0.16, 4.8], "700 to 800": [5.3, 0.043, 0.3, 0.08, 20.2], "800 to 900": [8.2, 0.08, 0.6, 0.13, 34.0], "900 to 1000": [6.2, 0.078, 0.4, 0.12, 16.0], "1000 to 1100": [2.1, 0.04, 0.1, 0.07, 7.3], "1100 to 1200": [0.2, 0.0, 0.0, 0.02, 0.1], "1200 to 1300": [0.1, 0.0, 0.0, 0.01, 0.0], "2000 to 2100": [0.4, 0.0, 0.0, 0.01, 0.1], "2100 to 2200": [0.5, 0.0, 0.0, 0.01, 0.8], "2200 to 2300": [0.6, 0.0, 0.0, 0.01, 0.5], "2300 to 2400": [0.2, 0.0, 0.0, 0.01, 0.0], "3300 to 3400": [0.1, 0.0, 0.0, 0.01, 0.0]}}, "run_times": ["r²SCAN+rVV10 relaxation, perturbation theory and Allen–Feldman sums in our DFT code, 5 runs (104 to 106 atoms): 524 to 738 s each on 16 vCPUs (AMD EPYC).", "r²SCAN+rVV10 relaxation, perturbation theory with a field and Allen–Feldman sums in our DFT code, 2 runs (104 to 106 atoms): 765 to 821 s each on 16 vCPUs (AMD EPYC)."]}